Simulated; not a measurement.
{"formula": "Pd2ZnAl3", "space_group": "P4/mmm", "property": "orbital make-up of the electronic states", "method": {"name": "r²SCAN, with Löwdin's projections of the states", "program": "our DFT code", "known_error": "In our tests on 61 crystals, our DFT code and VASP agreed within 0.05 eV on a centre and 1 point on a share nine times in ten, but another choice of orbitals often changes a share by 10 to 60% of itself, and typically moves a centre by 0.1 eV, or by 0.3 for an early metal's d and 0.7 for a metal's p."}, "notes": ["Our DFT code projects the states on free atoms' orbitals, made orthogonal by Löwdin's method, and our own script averages over energy, so counts and shares are approximate.", "A shell's centre is the mean energy of the middle 80% of its filled states, over all its element's atoms, and its marks are the means around their 10% and 90% points. Its count includes its share of the bonds, so a formally empty shell has one too.", "In our tests against measurement (in arXiv:1505.05245 and arXiv:2007.11150), r²SCAN put the d states of Zn and Cd 1.6 to 3.2 eV too high.", "Energies are from the Fermi level, and states are counted down to −12 eV, or −17 for Zn 3d and Al 3p. A shell may have gaps between its marks, so its centre is a mean and needn't be a level. Weight in a distant band can pull a mark far out, and the centre too.", "Densities of states are of both spins, and are converged to about 5%, except beside narrow peaks and in dips. Those at the Fermi level are averaged over about 0.1 eV, so beside a steep edge they take in its tail.", "The rest of the states lies in shells that aren't named, such as most elements' outer s, or in no orbital, as between the atoms. Most metals' empty p shells aren't projected on, so their neighbours' counts and shares take in part of that weight."], "structure": {"cell": {"a": 3.187, "c": 8.525}, "sites": [["Pd", "2g", 0, 0, 0.326], ["Zn", "1a", 0, 0, 0], ["Al", "1d", 0.5, 0.5, 0.5], ["Al", "2h", 0.5, 0.5, 0.1691]], "relaxed_in": "r²SCAN", "starting_structure": "a calculated one from the Alexandria database"}, "values": {"filled_shells": {"Pd 4d": {"electrons_per_atom": 9.4, "centre_eV": -4.36, "lower_mark_eV": -6.2, "upper_mark_eV": -2.5}, "Zn 3d": {"electrons_per_atom": 9.9, "centre_eV": -8.34, "lower_mark_eV": -8.7, "upper_mark_eV": -7.8}, "Al 3p": {"electrons_per_atom": 2.4, "centre_eV": -4.53, "lower_mark_eV": -8.7, "upper_mark_eV": -1.0}}, "states_at_the_fermi_level_per_eV_per_atom": 0.18, "mean_states_per_eV_per_atom_in_ranges_from_the_fermi_level": {"−1.5 to 0 eV": 0.28, "−0.3 to 0 eV": 0.18, "0 to 0.3 eV": 0.19, "0 to 1.5 eV": 0.22}, "shares_at_the_fermi_level_percent": {"Al 3p": 49, "Pd 4d": 21, "Zn 3d": 1, "the rest": 30}, "states_at_the_fermi_level_per_eV_per_atom_of_its_element": {"Pd 4d": 0.11, "Zn 3d": 0.006, "Al 3p": 0.17}}, "ground_state": {"method": "r²SCAN", "program": "our DFT code", "energy_above_hull_meV_per_atom": 83, "magnetic_order": "none"}, "notes_on_the_results": {"notes": ["Within 1.5 eV of the Fermi level the density of states, per eV and atom and averaged over about 0.1 eV, is highest (0.38) at the lower end of that range. Within 1.5 eV of the Fermi level it is lowest (0.18) at −0.05 eV."]}, "run_times": {"this_property": ["Our DFT code, r²SCAN single point with density of states (6 atoms, 484 k-points, 3,528-point k-mesh for the density of states): 24 s on 4 vCPUs (AMD EPYC)."]}}